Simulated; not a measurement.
{"formula": "Rb2HAsO4·6H2O", "space_group": "Cc", "property": "band gap", "method": {"name": "HSE06, without phonons or spin–orbit coupling, but for the values that name the coupling", "program": "dft"}, "notes": ["Coordinates of k are in the reciprocal axes of the conventional cell."], "structure": {"cell": {"a": 9.275, "b": 9.591, "c": 12.953, "beta": 93.89}, "sites": [["Rb", "4a", 0, 0.1207, 0], ["Rb", "4a", 0.1228, 0.2506, 0.7121], ["H", "4a", 0.0201, 0.0554, 0.2706], ["H", "4a", 0.1006, 0.2302, 0.4514], ["H", "4a", 0.157, 0.4767, 0.4509], ["H", "4a", 0.2029, 0.4685, 0.065], ["H", "4a", 0.2339, 0.1383, 0.4717], ["H", "4a", 0.274, 0.3098, 0.9438], ["H", "4a", 0.2808, 0.1346, 0.1567], ["H", "4a", 0.3068, 0.141, 0.3237], ["H", "4a", 0.335, 0.133, 0.0448], ["H", "4a", 0.3734, 0.1937, 0.8955], ["H", "4a", 0.3671, 0.4799, 0.256], ["H", "4a", 0.3993, 0.0659, 0.6388], ["H", "4a", 0.4302, 0.0414, 0.3695], ["As", "4a", 0.0857, 0.3421, 0.2422], ["O", "4a", 0.0362, 0.3767, 0.3627], ["O", "4a", 0.1425, 0.1614, 0.5003], ["O", "4a", 0.1499, 0.179, 0.234], ["O", "4a", 0.1919, 0.4648, 0.1969], ["O", "4a", 0.2299, 0.4702, -0.0074], ["O", "4a", 0.2792, 0.2108, 0.9239], ["O", "4a", 0.3592, 0.0994, 0.1155], ["O", "4a", 0.3861, 0.1331, 0.3774], ["O", "4a", 0.4262, 0.1631, 0.6606], ["O", "4a", 0.4639, 0.4749, 0.2913]], "relaxed_in": "r²SCAN", "starting_structure": "a guess, made by putting other elements into another crystal's structure, and relaxing or resizing it with learned potentials"}, "values": {"band_gap_eV": 6.2, "gap_type": "indirect", "valence_top_at": "zone-boundary point k = (0, 1, 0)", "conduction_bottom_at": "Γ", "least_direct_gap_eV": 6.27, "least_direct_gap_at": "Γ", "band_gap_with_spin_orbit_eV": 6.2}, "ground_state": {"method": "r²SCAN", "program": "dft", "energy_above_hull_meV_per_atom": 0, "band_gap_eV": 4.98, "magnetic_order": "none"}, "notes_on_the_results": {"notes": ["Spin–orbit coupling doesn't change the gap in r²SCAN on this structure, and so is taken not to change HSE06's."], "on_the_method": {"known_error": "In our tests on 19 crystals other than halides to which it gave over 6 eV, HSE06 missed the measured gap, mostly an edge of absorption, by 0.65 eV on average, and was usually too narrow."}}, "run_times": {"this_property": ["HSE06 single point with band energies (52 atoms, 8 k-points, bands at 3 k-points): 54 s on 16 vCPUs (Intel Xeon).", "r²SCAN+SOC single point with band energies (52 atoms, 18 k-points, with a search for the band edges over many further k-points): 2.5 min on 16 vCPUs (Intel Xeon).", "Together these used 54 vCPU-minutes.", "Of these, the runs added for a study of the band edges with spin–orbit coupling (methods run: r²SCAN+SOC) used 40 vCPU-minutes.", "A calculation may also rest on runs that weren't added for it."]}}